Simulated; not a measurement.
{"case": "F as an interstitial at the interface of Ge on Si(110)", "method": "The results below are calculated by density functional theory, and not measured. Each follows the name of its functional. The learned potential PET-MAD relaxed 159 starting structures. From its lowest, the roomiest holes, forms found in other regions and displacements of the best, r²SCAN in our DFT code (PAW, 500 eV, Gaussian smearing of 0.1 eV) relaxed 40 to 0.02 eV/Å on a shifted 3×3 k-mesh, and gave the listed sites' values on 9×6. The cell keeps the clean superlattice's size. HSE06, also in our DFT code, ran on the whole cell at r²SCAN's structures. Its value is its difference from r²SCAN on 3×3, added to r²SCAN's. Taking that on 2×2 instead moves the energies and shifts that are given by up to 0.01 eV. Band edges are the bulk crystal's in the same functional, placed in the cell by the potential at its atoms. For the lower density, only each region's lowest site, and any undistorted rival of a distorted one, were relaxed again by r²SCAN in a wider cell, with spin where they had it and values on 4×4. The meshes leave a change of under about 0.03 eV between the densities unresolved. A site has spin only where a moment is given. Nothing has spin–orbit coupling.", "check_against_measurements": "Eight partition energies, of B, P and As between Si or Ge and SiGe and of Be and Zn at junctions on GaAs and InP, were compared with values worked out from measured concentrations, after scaling to the measured alloy where that differed. r²SCAN had the preferred side right in all eight and missed them by 0.05 eV (root mean square), and HSE06 by 0.07 eV, against 0.12 eV for guessing no preference. Arsenic was tested only against Ge, and the values on Si are means over two ordered alloys, of which that with 25% Ge gave P no preference. No measurement tested the segregation energies to the interface itself, the shifts, the offsets, any interstitial, any other dopant or host, or any other sort of junction.", "numerical_checks": "In 13 cases at such junctions, r²SCAN single points in VASP came within 0.02 eV of our DFT code's for one segregation energy each and any shift, and a finer k-mesh moved those by up to 0.02 eV. A longer search found no lower site for that energy. In eight more, with Li, Na, Cu, Br, Tl, Pb, Sc and Cd, r²SCAN in VASP came within 0.03 eV.", "limits": "This is one ordered interface at 0 K, with one dopant atom in each cell. It has no steps, dislocations, vacancies, clusters or second phases, which can dominate a real sample, and nothing tests whether so much of the dopant would dissolve.", "interface": "Calculated figures here are r²SCAN's, unless another method is named. The cell is a coherent (110) superlattice of 27 Å of Si and 29 Å of Ge, in the diamond structure, at r²SCAN's lattice constant of Si (a = 5.444 Å). The Ge is compressed by 4.1% in the plane. In r²SCAN the clean cell has a gap of only 0.04 eV on a k-mesh through Γ, so a small shift of the bands can move charge between the layers. The strained Ge's own valence and conduction bands overlap slightly in r²SCAN. The atoms and the period were relaxed in r²SCAN from the ideal lattice's sites. No intermixed or stepped interface was tried, and there are no dislocations.", "definitions": "The segregation energy is that of the cell with F on the lowest site found at the interface, less that with it on the lowest found in one side's interior, both as an interstitial. It is negative where the dopant prefers the interface, which reaches from about 3.9 Å under the boundary to 4.1 Å over it. The boundary is the height at which Si, below, meets Ge. The energies in sites count from that lowest site at the interface. Every cell is neutral and has one dopant, so in an interior too the dopants form a sheet. Its carriers can pass to the other side, 1 to 2 nm away, so that reference isn't a bulk crystal's at a set Fermi level. The shift is the rise that the dopant gives to the bands of Ge against those of Si, from the electrostatic potential at each side's deep atoms, followed along its slope to the boundary. Only one of the cell's two interfaces is doped. An offset is the edge of Ge less that of Si. F was also tried in place of Ge or Si, with DFT only where the potential put that near the lowest. Sites that replace different atoms are compared at the chemical potentials that the crystals Si and Ge set.", "dopant_density_in_1e14_per_cm2": 1.59, "segregation_energy_eV": {"from the interior of Si": {"r2SCAN": 0.03, "HSE06": 0.04}, "from the interior of Ge": {"r2SCAN": 0.05, "HSE06": -0.07}}, "band_offset_shift_eV": {"r2SCAN": null, "HSE06": null}, "lowest_site_at_the_interface": {"relaxed_in": "r2SCAN", "place": "the interface", "sort": "as an interstitial", "height_over_the_boundary_A": -1.8, "neighbours": "2 Si at 1.77 to 1.79 Å"}, "partition_energy_eV": {"inside Ge less inside Si": {"r2SCAN": -0.02, "HSE06": 0.1}}, "band_offsets_eV": {"r2SCAN": {"clean": {"valence": 0.85, "conduction": 0.02}}, "HSE06": {"clean": {"valence": 0.9, "conduction": -0.02}}}, "at_a_lower_density_in_r2SCAN": {"dopant_density_in_1e14_per_cm2": 0.8, "segregation_energy_eV": {"from the interior of Si": -0.01, "from the interior of Ge": 0.16}, "band_offset_shift_eV": null, "neighbours_at_the_interface": "2 Si at 1.76 to 1.78 Å"}, "sites": [{"relaxed_in": "r2SCAN", "place": "the interior of Si", "sort": "as an interstitial", "height_over_the_boundary_A": -15.4, "neighbours": "2 Si at 1.77 Å", "counts_as_the_interface": false, "energy_eV": {"r2SCAN": -0.03, "HSE06": -0.04}}, {"relaxed_in": "r2SCAN", "place": "the interface", "sort": "as an interstitial", "height_over_the_boundary_A": -3.0, "neighbours": "2 Si at 1.75 Å", "counts_as_the_interface": true, "energy_eV": {"r2SCAN": 0.17}, "band_offset_shift_eV": {"r2SCAN": null}}, {"relaxed_in": "r2SCAN", "place": "the interface", "sort": "as an interstitial", "height_over_the_boundary_A": -1.8, "neighbours": "2 Si at 1.77 to 1.79 Å", "counts_as_the_interface": true, "energy_eV": {"r2SCAN": 0.0, "HSE06": 0.0}, "band_offset_shift_eV": {"r2SCAN": null, "HSE06": null}}, {"relaxed_in": "r2SCAN", "place": "the interface", "sort": "as an interstitial", "height_over_the_boundary_A": 0.2, "neighbours": "1 Si at 1.69 Å and 1 Ge at 2.06 Å", "largest_move_of_another_atom_A": 0.8, "counts_as_the_interface": true, "energy_eV": {"r2SCAN": 0.11}, "band_offset_shift_eV": {"r2SCAN": null}}, {"relaxed_in": "r2SCAN", "place": "the interface", "sort": "as an interstitial", "height_over_the_boundary_A": 3.1, "neighbours": "5 Ge at 2.31 to 2.68 Å", "counts_as_the_interface": true, "energy_eV": {"r2SCAN": 0.05, "HSE06": 0.17}, "band_offset_shift_eV": {"r2SCAN": null, "HSE06": null}}, {"relaxed_in": "r2SCAN", "place": "the interior of Ge", "sort": "as an interstitial", "height_over_the_boundary_A": 13.3, "neighbours": "5 Ge at 2.34 to 2.66 Å", "counts_as_the_interface": false, "energy_eV": {"r2SCAN": -0.05, "HSE06": 0.07}}], "change_in_an_electrons_potential_energy": {"about": "In r²SCAN, with the dopant on that lowest site: the median over the other atoms in slices of 4 Å, against the deep atoms of Si.", "height_over_the_boundary_A": [-25, -21, -17, -13, -10, -6, -2, 2, 6, 10, 14, 18, 23, 27], "eV": [0.01, 0.02, 0.02, 0.01, -0.02, -0.12, -0.31, -0.26, -0.18, -0.12, -0.08, -0.05, -0.02, -0.01]}, "why_null": ["For r²SCAN's shift, HSE06's shift, the lower density's shift and a shift in sites: the doped cell has a partly filled band or bent bands, so that the shift depends on where it's read."], "structures": {"about": "Cartesian positions in Å, both relaxed in r²SCAN. The doped one has the lowest site at the interface, and began from PET-MAD's relaxed structure. Atoms count from 1.", "cell": [[6.668, 0.0, 0.0], [0.0, 9.4299, 0.0], [0.0, 0.0, 55.6069]], "boundary_z": 26.69, "clean": ["Si -0.008 0.008 0.714", "Si 2.214 3.151 0.714", "Si 4.436 6.295 0.714", "Si 4.455 8.639 0.714", "Si 0.010 2.352 0.714", "Si 2.232 5.495 0.714", "Si 1.113 8.643 2.623", "Si 3.336 2.357 2.623", "Si 5.559 5.500 2.623", "Si 3.331 0.003 2.623", "Si 5.554 3.147 2.623", "Si 1.109 6.290 2.623", "Si 4.445 8.645 4.545", "Si -0.001 2.358 4.545", "Si 2.222 5.502 4.545", "Si -0.001 0.001 4.545", "Si 2.222 3.145 4.545", "Si 4.444 6.288 4.545", "Si 3.334 0.001 6.469", "Si 5.557 3.144 6.469", "Si 1.111 6.287 6.470", "Si 1.111 8.645 6.469", "Si 3.333 2.359 6.469", "Si 5.556 5.502 6.469", "Si -0.001 0.000 8.394", "Si 2.222 3.144 8.394", "Si 4.445 6.287 8.394", "Si 4.444 8.645 8.394", "Si -0.001 2.358 8.394", "Si 2.222 5.501 8.394", "Si 1.110 8.644 10.318", "Si 3.333 2.358 10.318", "Si 5.556 5.501 10.318", "Si 3.333 0.000 10.319", "Si 5.556 3.143 10.319", "Si 1.111 6.287 10.319", "Si 4.444 8.644 12.243", "Si -0.001 2.357 12.243", "Si 2.222 5.501 12.243", "Si 0.000 0.000 12.243", "Si 2.223 3.144 12.243", "Si 4.445 6.287 12.243", "Si 3.333 0.000 14.168", "Si 5.556 3.143 14.168", "Si 1.110 6.286 14.168", "Si 1.110 8.644 14.168", "Si 3.332 2.357 14.168", "Si 5.555 5.501 14.168", "Si -0.001 0.000 16.092", "Si 2.222 3.143 16.092", "Si 4.445 6.287 16.092", "Si 4.444 8.644 16.092", "Si -0.001 2.357 16.092", "Si 2.222 5.501 16.092", "Si 1.110 8.644 18.017", "Si 3.333 2.357 18.017", "Si 5.555 5.500 18.017", "Si 3.333 0.000 18.017", "Si 5.556 3.143 18.016", "Si 1.111 6.286 18.017", "Si 4.444 8.644 19.941", "Si -0.001 2.357 19.941", "Si 2.221 5.500 19.941", "Si -0.001 -0.001 19.941", "Si 2.222 3.143 19.941", "Si 4.444 6.286 19.941", "Si 3.334 0.000 21.865", "Si 5.556 3.143 21.866", "Si 1.110 6.287 21.866", "Si 1.111 8.644 21.865", "Si 3.334 2.357 21.865", "Si 5.556 5.500 21.865", "Si -0.004 0.001 23.787", "Si 2.219 3.144 23.787", "Si 4.442 6.288 23.787", "Si 4.447 8.641 23.787", "Si 0.001 2.354 23.787", "Si 2.224 5.498 23.788", "Si 1.119 8.637 25.697", "Si 3.342 2.350 25.696", "Si 5.565 5.492 25.696", "Si 3.324 0.006 25.696", "Si 5.546 3.148 25.696", "Si 1.101 6.293 25.696", "Ge 4.414 8.664 27.679", "Ge -0.031 2.378 27.678", "Ge 2.192 5.520 27.678", "Ge 0.029 -0.022 27.678", "Ge 2.251 3.121 27.678", "Ge 4.474 6.265 27.678", "Ge 3.356 -0.017 29.737", "Ge 5.579 3.126 29.737", "Ge 1.133 6.270 29.737", "Ge 1.086 8.660 29.737", "Ge 3.309 2.374 29.737", "Ge 5.531 5.516 29.737", "Ge 0.020 -0.015 31.788", "Ge 2.242 3.128 31.788", "Ge 4.465 6.271 31.787", "Ge 4.422 8.659 31.788", "Ge -0.024 2.372 31.788", "Ge 2.199 5.515 31.788", "Ge 1.089 8.659 33.836", "Ge 3.311 2.373 33.836", "Ge 5.534 5.515 33.836", "Ge 3.354 -0.014 33.837", "Ge 5.576 3.128 33.837", "Ge 1.131 6.272 33.836", "Ge 4.422 8.659 35.885", "Ge -0.023 2.372 35.886", "Ge 2.199 5.515 35.885", "Ge 0.019 -0.015 35.885", "Ge 2.242 3.128 35.885", "Ge 4.465 6.272 35.885", "Ge 3.354 -0.015 37.935", "Ge 5.577 3.128 37.935", "Ge 1.131 6.272 37.934", "Ge 1.089 8.659 37.934", "Ge 3.311 2.372 37.935", "Ge 5.533 5.516 37.934", "Ge 0.020 -0.015 39.984", "Ge 2.243 3.128 39.984", "Ge 4.465 6.272 39.984", "Ge 4.423 8.659 39.984", "Ge -0.023 2.372 39.984", "Ge 2.199 5.515 39.984", "Ge 1.089 8.659 42.033", "Ge 3.311 2.372 42.033", "Ge 5.534 5.515 42.033", "Ge 3.354 -0.015 42.033", "Ge 5.577 3.128 42.033", "Ge 1.131 6.272 42.033", "Ge 4.423 8.659 44.082", "Ge -0.022 2.372 44.082", "Ge 2.200 5.516 44.082", "Ge 0.021 -0.015 44.083", "Ge 2.243 3.128 44.082", "Ge 4.466 6.272 44.082", "Ge 3.355 -0.015 46.131", "Ge 5.578 3.128 46.132", "Ge 1.132 6.272 46.132", "Ge 1.090 8.659 46.132", "Ge 3.312 2.372 46.131", "Ge 5.534 5.515 46.131", "Ge 0.022 -0.014 48.181", "Ge 2.244 3.128 48.180", "Ge 4.466 6.272 48.180", "Ge 4.424 8.659 48.180", "Ge -0.021 2.373 48.180", "Ge 2.201 5.516 48.180", "Ge 1.091 8.659 50.229", "Ge 3.313 2.373 50.229", "Ge 5.535 5.516 50.229", "Ge 3.356 -0.015 50.229", "Ge 5.579 3.128 50.229", "Ge 1.133 6.271 50.229", "Ge 4.422 8.661 52.279", "Ge -0.023 2.374 52.279", "Ge 2.199 5.518 52.279", "Ge 0.024 -0.016 52.279", "Ge 2.247 3.127 52.279", "Ge 4.469 6.270 52.279", "Ge 3.365 -0.020 54.339", "Ge 5.587 3.122 54.339", "Ge 1.142 6.266 54.339", "Ge 1.082 8.665 54.339", "Ge 3.305 2.379 54.339", "Ge 5.527 5.522 54.339"], "doped": ["Si -0.016 -0.006 0.604", "Si 2.207 3.137 0.605", "Si 4.429 6.281 0.605", "Si 4.450 8.623 0.606", "Si 0.004 2.337 0.606", "Si 2.227 5.480 0.606", "Si 1.106 8.631 2.509", "Si 3.329 2.345 2.510", "Si 5.552 5.488 2.510", "Si 3.322 -0.007 2.508", "Si 5.545 3.136 2.508", "Si 1.100 6.279 2.509", "Si 4.436 8.637 4.426", "Si -0.010 2.350 4.427", "Si 2.213 5.493 4.427", "Si -0.012 -0.006 4.424", "Si 2.211 3.138 4.426", "Si 4.434 6.281 4.426", "Si 3.320 -0.003 6.344", "Si 5.543 3.141 6.345", "Si 1.098 6.284 6.346", "Si 1.099 8.640 6.345", "Si 3.321 2.354 6.347", "Si 5.544 5.497 6.347", "Si -0.017 0.001 8.262", "Si 2.206 3.144 8.265", "Si 4.429 6.287 8.266", "Si 4.430 8.644 8.265", "Si -0.015 2.357 8.266", "Si 2.207 5.500 8.268", "Si 1.094 8.647 10.181", "Si 3.316 2.361 10.187", "Si 5.539 5.504 10.187", "Si 3.314 0.004 10.182", "Si 5.538 3.148 10.184", "Si 1.092 6.291 10.187", "Si 4.424 8.651 12.103", "Si -0.021 2.364 12.105", "Si 2.201 5.507 12.109", "Si -0.023 0.008 12.096", "Si 2.200 3.150 12.106", "Si 4.423 6.294 12.106", "Si 3.306 0.011 14.019", "Si 5.530 3.155 14.022", "Si 1.086 6.297 14.028", "Si 1.086 8.653 14.014", "Si 3.310 2.367 14.028", "Si 5.532 5.511 14.028", "Si -0.034 0.014 15.923", "Si 2.193 3.158 15.946", "Si 4.416 6.300 15.947", "Si 4.415 8.656 15.940", "Si -0.028 2.371 15.942", "Si 2.195 5.514 15.953", "Si 1.077 8.656 17.834", "Si 3.302 2.375 17.868", "Si 5.525 5.516 17.871", "Si 3.291 0.022 17.850", "Si 5.523 3.160 17.859", "Si 1.078 6.301 17.874", "Si 4.392 8.667 19.771", "Si -0.038 2.374 19.779", "Si 2.189 5.514 19.803", "Si -0.063 0.017 19.733", "Si 2.183 3.158 19.791", "Si 4.403 6.320 19.782", "Si 3.248 0.017 21.678", "Si 5.491 3.206 21.663", "Si 1.082 6.279 21.739", "Si 1.057 8.629 21.627", "Si 3.292 2.368 21.716", "Si 5.516 5.545 21.701", "Si -0.298 0.176 23.227", "Si 2.191 3.127 23.656", "Si 4.440 6.268 23.665", "Si 4.308 8.613 23.597", "Si -0.064 2.460 23.576", "Si 2.221 5.485 23.670", "Si 1.400 8.425 26.061", "Si 3.318 2.328 25.586", "Si 5.564 5.462 25.595", "Si 3.441 -0.011 25.628", "Si 5.530 3.108 25.569", "Si 1.135 6.166 25.640", "Ge 4.496 8.608 27.629", "Ge -0.019 2.323 27.570", "Ge 2.225 5.436 27.639", "Ge 0.104 -0.076 27.800", "Ge 2.272 3.041 27.613", "Ge 4.500 6.208 27.602", "Ge 3.412 -0.082 29.693", "Ge 5.602 3.068 29.648", "Ge 1.160 6.206 29.691", "Ge 1.151 8.595 29.820", "Ge 3.334 2.304 29.675", "Ge 5.555 5.461 29.669", "Ge 0.052 -0.060 31.816", "Ge 2.269 3.064 31.726", "Ge 4.492 6.210 31.726", "Ge 4.465 8.597 31.748", "Ge -0.003 2.325 31.717", "Ge 2.227 5.451 31.737", "Ge 1.125 8.603 33.834", "Ge 3.335 2.316 33.777", "Ge 5.556 5.464 33.779", "Ge 3.386 -0.070 33.789", "Ge 5.598 3.079 33.769", "Ge 1.155 6.216 33.782", "Ge 4.450 8.609 35.836", "Ge -0.002 2.325 35.820", "Ge 2.222 5.463 35.828", "Ge 0.044 -0.062 35.859", "Ge 2.265 3.077 35.823", "Ge 4.486 6.223 35.825", "Ge 3.375 -0.061 37.878", "Ge 5.595 3.084 37.867", "Ge 1.150 6.225 37.872", "Ge 1.113 8.611 37.895", "Ge 3.331 2.325 37.871", "Ge 5.553 5.470 37.872", "Ge 0.037 -0.056 39.930", "Ge 2.259 3.086 39.915", "Ge 4.482 6.230 39.916", "Ge 4.442 8.616 39.923", "Ge -0.006 2.331 39.915", "Ge 2.217 5.472 39.918", "Ge 1.105 8.619 41.971", "Ge 3.326 2.333 41.962", "Ge 5.549 5.477 41.962", "Ge 3.368 -0.053 41.964", "Ge 5.590 3.090 41.959", "Ge 1.145 6.233 41.961", "Ge 4.436 8.623 44.009", "Ge -0.010 2.337 44.005", "Ge 2.212 5.480 44.007", "Ge 0.031 -0.049 44.011", "Ge 2.254 3.094 44.005", "Ge 4.476 6.237 44.005", "Ge 3.362 -0.046 46.051", "Ge 5.585 3.098 46.048", "Ge 1.140 6.241 46.049", "Ge 1.099 8.627 46.054", "Ge 3.321 2.340 46.050", "Ge 5.543 5.484 46.050", "Ge 0.025 -0.042 48.095", "Ge 2.248 3.101 48.093", "Ge 4.471 6.244 48.093", "Ge 4.430 8.631 48.095", "Ge -0.015 2.344 48.093", "Ge 2.207 5.487 48.094", "Ge 1.093 8.634 50.138", "Ge 3.316 2.348 50.137", "Ge 5.538 5.491 50.137", "Ge 3.357 -0.039 50.136", "Ge 5.580 3.105 50.135", "Ge 1.134 6.248 50.136", "Ge 4.422 8.640 52.182", "Ge -0.023 2.353 52.182", "Ge 2.199 5.496 52.182", "Ge 0.022 -0.036 52.181", "Ge 2.245 3.107 52.181", "Ge 4.468 6.250 52.181", "Ge 3.360 -0.037 54.234", "Ge 5.582 3.106 54.234", "Ge 1.137 6.249 54.235", "Ge 1.079 8.648 54.236", "Ge 3.302 2.361 54.236", "Ge 5.524 5.504 54.236", "F 0.387 -0.266 24.815"]}, "run_times": ["r²SCAN relaxation in our DFT code, 36 runs (168 to 169 atoms): 146 to 676 s each on 16 vCPUs (AMD EPYC).", "search of the dopant's sites with the learned potential PET-MAD (168 atoms): 561 s on 16 vCPUs (AMD EPYC).", "r²SCAN single point in our DFT code, 17 runs (2 to 169 atoms): 4 to 373 s each on 16 vCPUs (AMD EPYC).", "r²SCAN relaxation in our DFT code, 10 runs (169 to 337 atoms): 156 to 587 s each on 32 vCPUs (AMD EPYC).", "r²SCAN single point in our DFT code, 11 runs (168 to 337 atoms): 218 to 714 s each on 32 vCPUs (AMD EPYC).", "HSE06 single point in our DFT code, 5 runs (168 to 169 atoms): 165 to 295 s each on 60 vCPUs (AMD EPYC, Intel Xeon).", "HSE06 single point in our DFT code, 5 runs (168 to 169 atoms): 98 to 158 s each on 32 vCPUs (AMD EPYC).", "r²SCAN band edges of a bulk crystal in our DFT code, 4 runs (2 atoms): 4 to 11 s each on 16 vCPUs (AMD EPYC).", "HSE06 band edges of a bulk crystal in our DFT code, 2 runs (2 atoms): 6 to 9 s each on 16 vCPUs (AMD EPYC)."]}